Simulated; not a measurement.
{"formula": "V5In", "space_group": "Cmmm", "property": "altermagnetism and spin splitting", "method": {"name": "r²SCAN", "program": "dft", "known_error": "Its classing of a given order agreed with a second analysis for all 137 antiferromagnets in our tests, so it is as sure as the calculated order and structure."}, "notes": ["In the calculated order, spins are opposed in all of the V2–V2 pairs at 2.80 Å and in all of the V1–V1 pairs at 3.13 Å. An element's sites are numbered as they come in the structure. The real crystal's pattern can be another.", "The remaining notes are on the crystal's structure and ground state.", "r²SCAN can give a metal moments that are too large, or that the real one lacks, and can choose the wrong order.", "r²SCAN's large moments on V made several metals' volumes over 5% too large in our tests."], "structure": {"cell": {"a": 4.463, "b": 12.791, "c": 3.134}, "sites": [["V", "2a", 0, 0, 0], ["V", "4i", 0, 0.3163, 0], ["V", "4j", 0, 0.1645, 0.5], ["In", "2c", 0.5, 0, 0.5]], "relaxed_in": "r²SCAN", "starting_structure": "a calculated one from the Alexandria database"}, "values": {"is_altermagnet": false, "largest_spin_moment_within_a_sphere_μB": 1.66}, "ground_state": {"method": "r²SCAN", "program": "dft", "energy_above_hull_meV_per_atom": 17, "magnetic_order": "antiferromagnetic"}, "notes_on_the_results": {"notes": ["It isn't an altermagnet, since a translation takes one spin's atoms to the other's, which makes the two spins' bands the same at every k-point. None of the orders that were searched is one."]}}